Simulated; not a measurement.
{"material": "amorphous Ba₀.₈Nb₀.₂O₁.₃ on GaN", "family": "amorphous insulators on GaN and silicon carbide", "design": {"channel": "GaN", "host": "Ba", "guest": "Nb", "share": 0.2, "nitrogen": 0}, "what": "one periodic stack of amorphous Ba₀.₈Nb₀.₂O₁.₃ and GaN(0001), with two interfaces", "formula": "Ba32Ga120Nb8H18N120O61", "method": "Quenched from the melt with the learned potential PET-MAD, and partly relaxed in r²SCAN with the channel's inner planes held. The barriers use this stack's line-up, HSE06 edges for the channel, and dielectric-dependent PBE0 edges for the vibrating glass. The channel is two mirrored halves, whose backs are capped with hydrogen and face each other across a gap.", "check_against_measurements": {"summary": "Barriers for holes were compared with 18 photoemission values from three groups, mostly of simple oxides on GaN. A change of insulator within one group's values was 0.63 eV off, against 1.03 eV for predicting no change, but among the metal oxides alone it was hardly better than predicting no change. Barriers for electrons failed the same check (1.6 eV off, no better than no change), and oxynitrides, the interface's own dipole and the other properties are unchecked.", "properties": {"barrier for holes": {"bar": "missed, with an error in a change of 0.63 eV, where 0.5 was allowed and predicting no change gives 1.03", "least_change_taken_as_resolved": "0.65 eV"}}, "failed": {"barrier for electrons": "an error in a change of 1.63 eV, against a bar of 0.50 and 1.60 for predicting no change"}}, "known_limit": "Against 12 measured cases on GaN and SiC, ten of this method's conduction edges were within about 0.8 eV, as often high as low. MgO's was about 3 eV too low, and that of an oxide of Al and Ti 1.5 eV too high. So a change in the barrier for electrons between insulators was no better than predicting none.", "caveats": ["By our own rule, a cell is partly crystallised if its cations' strongest Bragg peak is over half a perfect crystal's. Glassy ones have 0.15 to 0.4 of it, and some lie between.", "The hybrid's gaps of these glasses can miss those of real films by about 2 eV either way. Silica's is 9.9 eV against a measured 8.9 (Afanas'ev and Stesmans, 2000), and MgO's barriers on GaN are 2.3 eV for holes and 0.1 for electrons, against a measured 1.2 and 2.8 (Supardan and colleagues, 2019)."], "quench_ps": 13.8, "partly_crystallised": false, "strongest_bragg_peak_of_the_cations": 0.33, "barriers_ev": {"electrons": 0.76, "holes": 0.695}, "r2scan_gap_at_one_k_point_ev": 2.244, "largest_force_left_ev_angstrom": 0.088, "structure_from_learned_potential": {"lattice_angstrom": [[9.567, 5.524, 0.0], [-9.567, 5.524, 0.0], [0.0, 0.0, 53.791]], "sites_fractional": [["Ga", 0.9953, 0.4987, 0.5242], ["Ga", 0.1711, 0.8361, 0.521], ["Ga", 0.0002, 0.9975, 0.5137], ["Ga", 0.1652, 0.3313, 0.524], ["Ga", 0.3339, 0.6703, 0.5231], ["Ga", 0.3345, 0.165, 0.5207], ["Ga", 0.4972, 0.4984, 0.5239], ["Ga", 0.661, 0.8312, 0.5238], ["Ga", 0.498, 0.0001, 0.5224], ["Ga", 0.665, 0.3365, 0.5138], ["Ga", 0.8313, 0.6737, 0.5234], ["Ga", 0.8381, 0.1692, 0.5224], ["N", 0.1632, 0.6643, 0.5106], ["N", 0.3364, 0.0013, 0.5084], ["N", 0.1677, 0.167, 0.5093], ["N", 0.3312, 0.4999, 0.5111], ["N", 0.5005, 0.8364, 0.5098], ["N", 0.497, 0.334, 0.5085], ["N", 0.6624, 0.6671, 0.5105], ["N", 0.8306, 0.9967, 0.5101], ["N", 0.6676, 0.1682, 0.5101], ["N", 0.8326, 0.506, 0.5101], ["N", 0.0017, 0.8314, 0.5086], ["N", 0.0015, 0.3359, 0.5102], ["Ga", 0.1668, 0.6657, 0.4741], ["Ga", 0.334, 0.9999, 0.473], ["Ga", 0.1689, 0.1695, 0.4726], ["Ga", 0.3331, 0.5005, 0.4746], ["Ga", 0.4996, 0.8331, 0.4738], ["Ga", 0.4978, 0.3343, 0.4723], ["Ga", 0.6657, 0.6667, 0.4743], ["Ga", 0.8301, 0.9988, 0.4729], ["Ga", 0.6663, 0.1644, 0.4729], ["Ga", 0.8365, 0.5034, 0.4731], ["Ga", 0.0004, 0.8308, 0.4723], ["Ga", 0.0011, 0.3345, 0.4742], ["N", 0.0, 0.5, 0.4614], ["N", 0.1667, 0.8333, 0.4614], ["N", 0.0, 0.0, 0.4614], ["N", 0.1667, 0.3333, 0.4614], ["N", 0.3333, 0.6667, 0.4614], ["N", 0.3333, 0.1667, 0.4614], ["N", 0.5, 0.5, 0.4614], ["N", 0.6667, 0.8333, 0.4614], ["N", 0.5, 0.0, 0.4614], ["N", 0.6667, 0.3333, 0.4614], ["N", 0.8333, 0.6667, 0.4614], ["N", 0.8333, 0.1667, 0.4614], ["Ga", 0.0, 0.5, 0.425], ["Ga", 0.1667, 0.8333, 0.425], ["Ga", 0.0, 0.0, 0.425], ["Ga", 0.1667, 0.3333, 0.425], ["Ga", 0.3333, 0.6667, 0.425], ["Ga", 0.3333, 0.1667, 0.425], ["Ga", 0.5, 0.5, 0.425], ["Ga", 0.6667, 0.8333, 0.425], ["Ga", 0.5, 0.0, 0.425], ["Ga", 0.6667, 0.3333, 0.425], ["Ga", 0.8333, 0.6667, 0.425], ["Ga", 0.8333, 0.1667, 0.425], ["N", 0.1667, 0.6667, 0.4131], ["N", 0.3333, 1.0, 0.4131], ["N", 0.1667, 0.1667, 0.4131], ["N", 0.3333, 0.5, 0.4131], ["N", 0.5, 0.8333, 0.4131], ["N", 0.5, 0.3333, 0.4131], ["N", 0.6667, 0.6667, 0.4131], ["N", 0.8333, 1.0, 0.4131], ["N", 0.6667, 0.1667, 0.4131], ["N", 0.8333, 0.5, 0.4131], ["N", 0.0, 0.8333, 0.4131], ["N", 1.0, 0.3333, 0.4131], ["Ga", 0.1667, 0.6667, 0.3768], ["Ga", 0.3333, 1.0, 0.3768], ["Ga", 0.1667, 0.1667, 0.3768], ["Ga", 0.3333, 0.5, 0.3768], ["Ga", 0.5, 0.8333, 0.3768], ["Ga", 0.5, 0.3333, 0.3768], ["Ga", 0.6667, 0.6667, 0.3768], ["Ga", 0.8333, 1.0, 0.3768], ["Ga", 0.6667, 0.1667, 0.3768], ["Ga", 0.8333, 0.5, 0.3768], ["Ga", 0.0, 0.8333, 0.3768], ["Ga", 1.0, 0.3333, 0.3768], ["N", 0.0, 0.5, 0.3649], ["N", 0.1667, 0.8333, 0.3649], ["N", 0.0, 0.0, 0.3649], ["N", 0.1667, 0.3333, 0.3649], ["N", 0.3333, 0.6667, 0.3649], ["N", 0.3333, 0.1667, 0.3649], ["N", 0.5, 0.5, 0.3649], ["N", 0.6667, 0.8333, 0.3649], ["N", 0.5, 0.0, 0.3649], ["N", 0.6667, 0.3333, 0.3649], ["N", 0.8333, 0.6667, 0.3649], ["N", 0.8333, 0.1667, 0.3649], ["Ga", 0.0, 0.5, 0.3285], ["Ga", 0.1667, 0.8333, 0.3285], ["Ga", 0.0, 0.0, 0.3285], ["Ga", 0.1667, 0.3333, 0.3285], ["Ga", 0.3333, 0.6667, 0.3285], ["Ga", 0.3333, 0.1667, 0.3285], ["Ga", 0.5, 0.5, 0.3285], ["Ga", 0.6667, 0.8333, 0.3285], ["Ga", 0.5, 0.0, 0.3285], ["Ga", 0.6667, 0.3333, 0.3285], ["Ga", 0.8333, 0.6667, 0.3285], ["Ga", 0.8333, 0.1667, 0.3285], ["N", 0.1667, 0.6667, 0.3166], ["N", 0.3333, 1.0, 0.3166], ["N", 0.1667, 0.1667, 0.3166], ["N", 0.3333, 0.5, 0.3166], ["N", 0.5, 0.8333, 0.3166], ["N", 0.5, 0.3333, 0.3166], ["N", 0.6667, 0.6667, 0.3166], ["N", 0.8333, 1.0, 0.3166], ["N", 0.6667, 0.1667, 0.3166], ["N", 0.8333, 0.5, 0.3166], ["N", 0.0, 0.8333, 0.3166], ["N", 1.0, 0.3333, 0.3166], ["H", 0.3333, 1.0, 0.2976], ["H", 0.1667, 0.1667, 0.2976], ["H", 0.3333, 0.5, 0.2976], ["H", 0.5, 0.8333, 0.2976], ["H", 0.6667, 0.6667, 0.2976], ["H", 0.6667, 0.1667, 0.2976], ["H", 0.8333, 0.5, 0.2976], ["H", 0.0, 0.8333, 0.2976], ["H", 1.0, 0.3333, 0.2976], ["Ga", 0.0143, 0.4937, 0.9989], ["Ga", 0.1743, 0.8345, 0.9986], ["Ga", 0.0002, 0.0138, 0.9984], ["Ga", 0.1611, 0.3487, 0.0015], ["Ga", 0.3301, 0.6652, 0.0105], ["Ga", 0.3302, 0.168, 0.9966], ["Ga", 0.4894, 0.4946, 0.9992], ["Ga", 0.6613, 0.8204, 0.9978], ["Ga", 0.5009, 0.003, 0.9973], ["Ga", 0.6685, 0.3404, 0.9963], ["Ga", 0.8439, 0.6722, 0.9981], ["Ga", 0.8254, 0.1598, 0.0078], ["N", 0.1625, 0.6654, 0.0137], ["N", 0.337, 0.0044, 0.0109], ["N", 0.1689, 0.1795, 0.0109], ["N", 0.3317, 0.5, 0.015], ["N", 0.5002, 0.8341, 0.0116], ["N", 0.4987, 0.3319, 0.0107], ["N", 0.6665, 0.6593, 0.0111], ["N", 0.8234, 0.9907, 0.0122], ["N", 0.6629, 0.17, 0.0114], ["N", 0.8442, 0.5012, 0.0094], ["N", 0.0083, 0.8456, 0.0106], ["N", 0.989, 0.3245, 0.0151], ["Ga", 0.1626, 0.6668, 0.0497], ["Ga", 0.3337, 0.0012, 0.0471], ["Ga", 0.168, 0.168, 0.0473], ["Ga", 0.3341, 0.4973, 0.0504], ["Ga", 0.5042, 0.8376, 0.0486], ["Ga", 0.4993, 0.3322, 0.0469], ["Ga", 0.6668, 0.665, 0.0473], ["Ga", 0.8329, 0.9965, 0.0488], ["Ga", 0.6634, 0.168, 0.0483], ["Ga", 0.8341, 0.4997, 0.0466], ["Ga", 0.0012, 0.8349, 0.0471], ["Ga", 0.0002, 0.334, 0.0503], ["N", 0.0, 0.5, 0.0602], ["N", 0.1667, 0.8333, 0.0602], ["N", 0.0, 0.0, 0.0602], ["N", 0.1667, 0.3333, 0.0602], ["N", 0.3333, 0.6667, 0.0602], ["N", 0.3333, 0.1667, 0.0602], ["N", 0.5, 0.5, 0.0602], ["N", 0.6667, 0.8333, 0.0602], ["N", 0.5, 0.0, 0.0602], ["N", 0.6667, 0.3333, 0.0602], ["N", 0.8333, 0.6667, 0.0602], ["N", 0.8333, 0.1667, 0.0602], ["Ga", 0.0, 0.5, 0.0966], ["Ga", 0.1667, 0.8333, 0.0966], ["Ga", 0.0, 0.0, 0.0966], ["Ga", 0.1667, 0.3333, 0.0966], ["Ga", 0.3333, 0.6667, 0.0966], ["Ga", 0.3333, 0.1667, 0.0966], ["Ga", 0.5, 0.5, 0.0966], ["Ga", 0.6667, 0.8333, 0.0966], ["Ga", 0.5, 0.0, 0.0966], ["Ga", 0.6667, 0.3333, 0.0966], ["Ga", 0.8333, 0.6667, 0.0966], ["Ga", 0.8333, 0.1667, 0.0966], ["N", 0.1667, 0.6667, 0.1085], ["N", 0.3333, 1.0, 0.1085], ["N", 0.1667, 0.1667, 0.1085], ["N", 0.3333, 0.5, 0.1085], ["N", 0.5, 0.8333, 0.1085], ["N", 0.5, 0.3333, 0.1085], ["N", 0.6667, 0.6667, 0.1085], ["N", 0.8333, 1.0, 0.1085], ["N", 0.6667, 0.1667, 0.1085], ["N", 0.8333, 0.5, 0.1085], ["N", 0.0, 0.8333, 0.1085], ["N", 1.0, 0.3333, 0.1085], ["Ga", 0.1667, 0.6667, 0.1448], ["Ga", 0.3333, 1.0, 0.1448], ["Ga", 0.1667, 0.1667, 0.1448], ["Ga", 0.3333, 0.5, 0.1448], ["Ga", 0.5, 0.8333, 0.1448], ["Ga", 0.5, 0.3333, 0.1448], ["Ga", 0.6667, 0.6667, 0.1448], ["Ga", 0.8333, 1.0, 0.1448], ["Ga", 0.6667, 0.1667, 0.1448], ["Ga", 0.8333, 0.5, 0.1448], ["Ga", 0.0, 0.8333, 0.1448], ["Ga", 1.0, 0.3333, 0.1448], ["N", 0.0, 0.5, 0.1567], ["N", 0.1667, 0.8333, 0.1567], ["N", 0.0, 0.0, 0.1567], ["N", 0.1667, 0.3333, 0.1567], ["N", 0.3333, 0.6667, 0.1567], ["N", 0.3333, 0.1667, 0.1567], ["N", 0.5, 0.5, 0.1567], ["N", 0.6667, 0.8333, 0.1567], ["N", 0.5, 0.0, 0.1567], ["N", 0.6667, 0.3333, 0.1567], ["N", 0.8333, 0.6667, 0.1567], ["N", 0.8333, 0.1667, 0.1567], ["Ga", 0.0, 0.5, 0.1931], ["Ga", 0.1667, 0.8333, 0.1931], ["Ga", 0.0, 0.0, 0.1931], ["Ga", 0.1667, 0.3333, 0.1931], ["Ga", 0.3333, 0.6667, 0.1931], ["Ga", 0.3333, 0.1667, 0.1931], ["Ga", 0.5, 0.5, 0.1931], ["Ga", 0.6667, 0.8333, 0.1931], ["Ga", 0.5, 0.0, 0.1931], ["Ga", 0.6667, 0.3333, 0.1931], ["Ga", 0.8333, 0.6667, 0.1931], ["Ga", 0.8333, 0.1667, 0.1931], ["N", 0.1667, 0.6667, 0.205], ["N", 0.3333, 1.0, 0.205], ["N", 0.1667, 0.1667, 0.205], ["N", 0.3333, 0.5, 0.205], ["N", 0.5, 0.8333, 0.205], ["N", 0.5, 0.3333, 0.205], ["N", 0.6667, 0.6667, 0.205], ["N", 0.8333, 1.0, 0.205], ["N", 0.6667, 0.1667, 0.205], ["N", 0.8333, 0.5, 0.205], ["N", 0.0, 0.8333, 0.205], ["N", 1.0, 0.3333, 0.205], ["H", 0.3333, 1.0, 0.224], ["H", 0.1667, 0.1667, 0.224], ["H", 0.3333, 0.5, 0.224], ["H", 0.5, 0.8333, 0.224], ["H", 0.6667, 0.6667, 0.224], ["H", 0.6667, 0.1667, 0.224], ["H", 0.8333, 0.5, 0.224], ["H", 0.0, 0.8333, 0.224], ["H", 1.0, 0.3333, 0.224], ["Ba", 0.5969, 0.8225, 0.8257], ["O", 0.8495, 0.7229, 0.5555], ["O", 0.5198, 0.865, 0.6721], ["Ba", 0.0105, 0.3407, 0.6475], ["O", 0.1122, 0.9255, 0.8949], ["O", 0.641, 0.9964, 0.6002], ["Ba", 0.8769, 0.1911, 0.8329], ["Ba", 0.1053, 0.0196, 0.6411], ["O", 0.602, 0.0812, 0.8355], ["Ba", 0.337, 0.3113, 0.5897], ["O", 0.8481, 0.4216, 0.8304], ["O", 0.4765, 0.7652, 0.7835], ["O", 0.4265, 0.4811, 0.9675], ["O", 0.5888, 0.2586, 0.8789], ["O", 0.196, 0.8736, 0.554], ["O", 0.0297, 0.7179, 0.8423], ["O", 0.2012, 0.7228, 0.7488], ["O", 0.5622, 0.5558, 0.69], ["O", 0.8752, 0.7982, 0.6146], ["O", 0.4631, 0.7072, 0.6038], ["Ba", 0.7373, 0.5482, 0.8607], ["Nb", 0.5143, 0.1785, 0.8486], ["O", 0.5011, 0.471, 0.5566], ["O", 0.64, 0.7972, 0.9643], ["O", 0.4966, 0.0075, 0.557], ["Ba", 0.6914, 0.0698, 0.703], ["Ba", 0.1588, 0.4932, 0.5825], ["Ba", 0.2373, 0.814, 0.8731], ["O", 0.7364, 0.6844, 0.8209], ["Ba", 0.4404, 0.7127, 0.7065], ["Nb", 0.4458, 0.4478, 0.6641], ["Ba", 0.2342, 0.5614, 0.7777], ["O", 0.0278, 0.5569, 0.6264], ["Nb", 0.5061, 0.7026, 0.895], ["Ba", 0.8152, 0.753, 0.709], ["O", 0.759, 0.1687, 0.6584], ["Ba", 0.425, 0.9578, 0.7694], ["O", 0.0497, 0.1183, 0.8559], ["Ba", 0.2405, 0.424, 0.8606], ["O", 0.9839, 0.0881, 0.9112], ["O", 0.3066, 0.4972, 0.6633], ["Ba", 0.7361, 0.8364, 0.7701], ["O", 0.9686, 0.4915, 0.5577], ["Ba", 0.4935, 0.1593, 0.9358], ["O", 0.5378, 0.0051, 0.9643], ["Ba", 0.7329, 0.4984, 0.7958], ["Ba", 0.2862, 0.0222, 0.7019], ["O", 0.4372, 0.6915, 0.8628], ["O", 0.372, 0.2559, 0.6692], ["O", 0.8924, 0.8658, 0.6689], ["O", 0.2675, 0.9314, 0.6589], ["Ba", 0.9485, 0.0489, 0.5791], ["Ba", 0.0653, 0.8983, 0.9448], ["Nb", 0.1036, 0.0873, 0.8878], ["Ba", 0.6536, 0.6466, 0.5869], ["O", 0.3585, 0.5621, 0.9119], ["O", 0.1607, 0.9207, 0.7799], ["Ba", 0.0192, 0.7179, 0.5856], ["Ba", 0.7658, 0.0203, 0.9423], ["O", 0.4697, 0.167, 0.5986], ["O", 0.8663, 0.6805, 0.761], ["Nb", 0.3292, 0.017, 0.5779], ["O", 0.9866, 0.0617, 0.9665], ["O", 0.1092, 0.5504, 0.8617], ["O", 0.6801, 0.859, 0.7251], ["Ba", 0.7165, 0.9178, 0.642], ["O", 0.8379, 0.0033, 0.8052], ["O", 0.6556, 0.6693, 0.8949], ["O", 0.8354, 0.1568, 0.5554], ["O", 0.1248, 0.4511, 0.9755], ["O", 0.5475, 0.3331, 0.8294], ["O", 0.0663, 0.2197, 0.6155], ["Nb", 0.4999, 0.848, 0.5804], ["O", 0.3547, 0.1614, 0.554], ["Ba", 0.8423, 0.6373, 0.6467], ["O", 0.6387, 0.8371, 0.5582], ["Ba", 0.2084, 0.3052, 0.9431], ["O", 0.6569, 0.3465, 0.9628], ["O", 0.8654, 0.6951, 0.965], ["Ba", 0.2921, 0.7327, 0.6404], ["O", 0.1582, 0.3011, 0.5573], ["O", 0.5361, 0.8637, 0.911], ["O", 0.2642, 0.2486, 0.896], ["Ba", 0.0199, 0.921, 0.8211], ["Ba", 0.7161, 0.2452, 0.5786], ["O", 0.4783, 0.0233, 0.726], ["Nb", 0.0664, 0.7737, 0.7583], ["O", 0.0489, 0.6222, 0.7945], ["Ba", 0.3754, 0.7265, 0.9529], ["O", 0.3018, 0.1469, 0.9628], ["O", 0.0686, 0.8641, 0.7289], ["O", 0.3483, 0.698, 0.5568], ["O", 0.1797, 0.0146, 0.5949], ["O", 0.5591, 0.4942, 0.6358], ["Ba", 0.5128, 0.1161, 0.6431], ["O", 0.3394, 0.8665, 0.5965], ["Ba", 0.6483, 0.5679, 0.9432], ["Nb", 0.0346, 0.5568, 0.8291], ["O", 0.3242, 0.0472, 0.8502], ["O", 0.1244, 0.4458, 0.8185], ["O", 0.2058, 0.8085, 0.9665]]}, "structure_after_r2scan": {"lattice_angstrom": [[9.567, 5.524, 0.0], [-9.567, 5.524, 0.0], [0.0, 0.0, 53.791]], "sites_fractional": [["Ga", 0.9958, 0.4991, 0.5238], ["Ga", 0.1724, 0.8362, 0.5208], ["Ga", 0.0009, 0.9969, 0.5141], ["Ga", 0.1673, 0.3311, 0.5237], ["Ga", 0.3352, 0.6699, 0.5236], ["Ga", 0.3354, 0.1648, 0.5205], ["Ga", 0.4994, 0.4978, 0.5238], ["Ga", 0.6617, 0.8315, 0.5238], ["Ga", 0.4988, 0.9997, 0.5224], ["Ga", 0.6655, 0.3372, 0.5143], ["Ga", 0.8335, 0.6753, 0.5234], ["Ga", 0.8405, 0.1697, 0.5226], ["N", 0.1652, 0.6645, 0.5106], ["N", 0.3377, 0.0013, 0.5083], ["N", 0.1685, 0.1664, 0.5092], ["N", 0.3335, 0.5005, 0.5111], ["N", 0.5009, 0.836, 0.5099], ["N", 0.4974, 0.3333, 0.5083], ["N", 0.6641, 0.668, 0.5105], ["N", 0.8314, 0.9967, 0.51], ["N", 0.6691, 0.1687, 0.5104], ["N", 0.8332, 0.5065, 0.51], ["N", 0.0038, 0.832, 0.5084], ["N", 0.0031, 0.3364, 0.5101], ["Ga", 0.167, 0.6657, 0.4743], ["Ga", 0.3341, 0.9998, 0.473], ["Ga", 0.1687, 0.1693, 0.4727], ["Ga", 0.3335, 0.5007, 0.4747], ["Ga", 0.4995, 0.8328, 0.474], ["Ga", 0.498, 0.3342, 0.4724], ["Ga", 0.6658, 0.6668, 0.4744], ["Ga", 0.8302, 0.9988, 0.4731], ["Ga", 0.6665, 0.1646, 0.4732], ["Ga", 0.8364, 0.5036, 0.4732], ["Ga", 0.0006, 0.831, 0.4724], ["Ga", 0.0014, 0.3347, 0.4742], ["N", 0.0, 0.5, 0.4614], ["N", 0.1667, 0.8333, 0.4614], ["N", 0.0, 0.0, 0.4614], ["N", 0.1667, 0.3333, 0.4614], ["N", 0.3333, 0.6667, 0.4614], ["N", 0.3333, 0.1667, 0.4614], ["N", 0.5, 0.5, 0.4614], ["N", 0.6667, 0.8333, 0.4614], ["N", 0.5, 0.0, 0.4614], ["N", 0.6667, 0.3333, 0.4614], ["N", 0.8333, 0.6667, 0.4614], ["N", 0.8333, 0.1667, 0.4614], ["Ga", 0.0, 0.5, 0.425], ["Ga", 0.1667, 0.8333, 0.425], ["Ga", 0.0, 0.0, 0.425], ["Ga", 0.1667, 0.3333, 0.425], ["Ga", 0.3333, 0.6667, 0.425], ["Ga", 0.3333, 0.1667, 0.425], ["Ga", 0.5, 0.5, 0.425], ["Ga", 0.6667, 0.8333, 0.425], ["Ga", 0.5, 0.0, 0.425], ["Ga", 0.6667, 0.3333, 0.425], ["Ga", 0.8333, 0.6667, 0.425], ["Ga", 0.8333, 0.1667, 0.425], ["N", 0.1667, 0.6667, 0.4131], ["N", 0.3333, 1.0, 0.4131], ["N", 0.1667, 0.1667, 0.4131], ["N", 0.3333, 0.5, 0.4131], ["N", 0.5, 0.8333, 0.4131], ["N", 0.5, 0.3333, 0.4131], ["N", 0.6667, 0.6667, 0.4131], ["N", 0.8333, 1.0, 0.4131], ["N", 0.6667, 0.1667, 0.4131], ["N", 0.8333, 0.5, 0.4131], ["N", 0.0, 0.8333, 0.4131], ["N", 1.0, 0.3333, 0.4131], ["Ga", 0.1667, 0.6667, 0.3768], ["Ga", 0.3333, 1.0, 0.3768], ["Ga", 0.1667, 0.1667, 0.3768], ["Ga", 0.3333, 0.5, 0.3768], ["Ga", 0.5, 0.8333, 0.3768], ["Ga", 0.5, 0.3333, 0.3768], ["Ga", 0.6667, 0.6667, 0.3768], ["Ga", 0.8333, 1.0, 0.3768], ["Ga", 0.6667, 0.1667, 0.3768], ["Ga", 0.8333, 0.5, 0.3768], ["Ga", 0.0, 0.8333, 0.3768], ["Ga", 1.0, 0.3333, 0.3768], ["N", 0.0, 0.5, 0.3649], ["N", 0.1667, 0.8333, 0.3649], ["N", 0.0, 0.0, 0.3649], ["N", 0.1667, 0.3333, 0.3649], ["N", 0.3333, 0.6667, 0.3649], ["N", 0.3333, 0.1667, 0.3649], ["N", 0.5, 0.5, 0.3649], ["N", 0.6667, 0.8333, 0.3649], ["N", 0.5, 0.0, 0.3649], ["N", 0.6667, 0.3333, 0.3649], ["N", 0.8333, 0.6667, 0.3649], ["N", 0.8333, 0.1667, 0.3649], ["Ga", 0.0, 0.5, 0.3285], ["Ga", 0.1667, 0.8333, 0.3285], ["Ga", 0.0, 0.0, 0.3285], ["Ga", 0.1667, 0.3333, 0.3285], ["Ga", 0.3333, 0.6667, 0.3285], ["Ga", 0.3333, 0.1667, 0.3285], ["Ga", 0.5, 0.5, 0.3285], ["Ga", 0.6667, 0.8333, 0.3285], ["Ga", 0.5, 0.0, 0.3285], ["Ga", 0.6667, 0.3333, 0.3285], ["Ga", 0.8333, 0.6667, 0.3285], ["Ga", 0.8333, 0.1667, 0.3285], ["N", 0.1667, 0.6667, 0.3166], ["N", 0.3333, 1.0, 0.3166], ["N", 0.1667, 0.1667, 0.3166], ["N", 0.3333, 0.5, 0.3166], ["N", 0.5, 0.8333, 0.3166], ["N", 0.5, 0.3333, 0.3166], ["N", 0.6667, 0.6667, 0.3166], ["N", 0.8333, 1.0, 0.3166], ["N", 0.6667, 0.1667, 0.3166], ["N", 0.8333, 0.5, 0.3166], ["N", 0.0, 0.8333, 0.3166], ["N", 1.0, 0.3333, 0.3166], ["H", 0.3333, 1.0, 0.2976], ["H", 0.1667, 0.1667, 0.2976], ["H", 0.3333, 0.5, 0.2976], ["H", 0.5, 0.8333, 0.2976], ["H", 0.6667, 0.6667, 0.2976], ["H", 0.6667, 0.1667, 0.2976], ["H", 0.8333, 0.5, 0.2976], ["H", 0.0, 0.8333, 0.2976], ["H", 1.0, 0.3333, 0.2976], ["Ga", 0.0138, 0.4935, 0.9988], ["Ga", 0.1751, 0.8347, 0.998], ["Ga", 0.9997, 0.0139, 0.9985], ["Ga", 0.1615, 0.3483, 0.0015], ["Ga", 0.3295, 0.6644, 0.0102], ["Ga", 0.3296, 0.1674, 0.997], ["Ga", 0.489, 0.4936, 0.9994], ["Ga", 0.6611, 0.8193, 0.9978], ["Ga", 0.5015, 0.0011, 0.998], ["Ga", 0.6672, 0.3377, 0.9965], ["Ga", 0.8428, 0.6706, 0.998], ["Ga", 0.8265, 0.16, 0.0076], ["N", 0.1625, 0.6658, 0.0134], ["N", 0.3371, 0.0037, 0.011], ["N", 0.1683, 0.179, 0.011], ["N", 0.3316, 0.4996, 0.015], ["N", 0.5003, 0.8327, 0.0118], ["N", 0.4983, 0.3311, 0.0109], ["N", 0.6663, 0.6582, 0.0111], ["N", 0.8233, 0.9902, 0.0122], ["N", 0.6636, 0.1692, 0.0115], ["N", 0.8429, 0.4998, 0.0094], ["N", 0.0083, 0.8449, 0.0101], ["N", 0.9899, 0.325, 0.0149], ["Ga", 0.1626, 0.6671, 0.0494], ["Ga", 0.3336, 0.0011, 0.0471], ["Ga", 0.1678, 0.1681, 0.0473], ["Ga", 0.3341, 0.4974, 0.0503], ["Ga", 0.504, 0.8371, 0.0486], ["Ga", 0.4994, 0.3322, 0.047], ["Ga", 0.6669, 0.6648, 0.0472], ["Ga", 0.8326, 0.9964, 0.0487], ["Ga", 0.6638, 0.1681, 0.0483], ["Ga", 0.8341, 0.4996, 0.0465], ["Ga", 0.0013, 0.835, 0.0468], ["Ga", 0.0002, 0.334, 0.0501], ["N", 0.0, 0.5, 0.0602], ["N", 0.1667, 0.8333, 0.0602], ["N", 0.0, 0.0, 0.0602], ["N", 0.1667, 0.3333, 0.0602], ["N", 0.3333, 0.6667, 0.0602], ["N", 0.3333, 0.1667, 0.0602], ["N", 0.5, 0.5, 0.0602], ["N", 0.6667, 0.8333, 0.0602], ["N", 0.5, 0.0, 0.0602], ["N", 0.6667, 0.3333, 0.0602], ["N", 0.8333, 0.6667, 0.0602], ["N", 0.8333, 0.1667, 0.0602], ["Ga", 0.0, 0.5, 0.0966], ["Ga", 0.1667, 0.8333, 0.0966], ["Ga", 0.0, 0.0, 0.0966], ["Ga", 0.1667, 0.3333, 0.0966], ["Ga", 0.3333, 0.6667, 0.0966], ["Ga", 0.3333, 0.1667, 0.0966], ["Ga", 0.5, 0.5, 0.0966], ["Ga", 0.6667, 0.8333, 0.0966], ["Ga", 0.5, 0.0, 0.0966], ["Ga", 0.6667, 0.3333, 0.0966], ["Ga", 0.8333, 0.6667, 0.0966], ["Ga", 0.8333, 0.1667, 0.0966], ["N", 0.1667, 0.6667, 0.1085], ["N", 0.3333, 1.0, 0.1085], ["N", 0.1667, 0.1667, 0.1085], ["N", 0.3333, 0.5, 0.1085], ["N", 0.5, 0.8333, 0.1085], ["N", 0.5, 0.3333, 0.1085], ["N", 0.6667, 0.6667, 0.1085], ["N", 0.8333, 1.0, 0.1085], ["N", 0.6667, 0.1667, 0.1085], ["N", 0.8333, 0.5, 0.1085], ["N", 0.0, 0.8333, 0.1085], ["N", 1.0, 0.3333, 0.1085], ["Ga", 0.1667, 0.6667, 0.1448], ["Ga", 0.3333, 1.0, 0.1448], ["Ga", 0.1667, 0.1667, 0.1448], ["Ga", 0.3333, 0.5, 0.1448], ["Ga", 0.5, 0.8333, 0.1448], ["Ga", 0.5, 0.3333, 0.1448], ["Ga", 0.6667, 0.6667, 0.1448], ["Ga", 0.8333, 1.0, 0.1448], ["Ga", 0.6667, 0.1667, 0.1448], ["Ga", 0.8333, 0.5, 0.1448], ["Ga", 0.0, 0.8333, 0.1448], ["Ga", 1.0, 0.3333, 0.1448], ["N", 0.0, 0.5, 0.1567], ["N", 0.1667, 0.8333, 0.1567], ["N", 0.0, 0.0, 0.1567], ["N", 0.1667, 0.3333, 0.1567], ["N", 0.3333, 0.6667, 0.1567], ["N", 0.3333, 0.1667, 0.1567], ["N", 0.5, 0.5, 0.1567], ["N", 0.6667, 0.8333, 0.1567], ["N", 0.5, 0.0, 0.1567], ["N", 0.6667, 0.3333, 0.1567], ["N", 0.8333, 0.6667, 0.1567], ["N", 0.8333, 0.1667, 0.1567], ["Ga", 0.0, 0.5, 0.1931], ["Ga", 0.1667, 0.8333, 0.1931], ["Ga", 0.0, 0.0, 0.1931], ["Ga", 0.1667, 0.3333, 0.1931], ["Ga", 0.3333, 0.6667, 0.1931], ["Ga", 0.3333, 0.1667, 0.1931], ["Ga", 0.5, 0.5, 0.1931], ["Ga", 0.6667, 0.8333, 0.1931], ["Ga", 0.5, 0.0, 0.1931], ["Ga", 0.6667, 0.3333, 0.1931], ["Ga", 0.8333, 0.6667, 0.1931], ["Ga", 0.8333, 0.1667, 0.1931], ["N", 0.1667, 0.6667, 0.205], ["N", 0.3333, 1.0, 0.205], ["N", 0.1667, 0.1667, 0.205], ["N", 0.3333, 0.5, 0.205], ["N", 0.5, 0.8333, 0.205], ["N", 0.5, 0.3333, 0.205], ["N", 0.6667, 0.6667, 0.205], ["N", 0.8333, 1.0, 0.205], ["N", 0.6667, 0.1667, 0.205], ["N", 0.8333, 0.5, 0.205], ["N", 0.0, 0.8333, 0.205], ["N", 1.0, 0.3333, 0.205], ["H", 0.3333, 1.0, 0.224], ["H", 0.1667, 0.1667, 0.224], ["H", 0.3333, 0.5, 0.224], ["H", 0.5, 0.8333, 0.224], ["H", 0.6667, 0.6667, 0.224], ["H", 0.6667, 0.1667, 0.224], ["H", 0.8333, 0.5, 0.224], ["H", 0.0, 0.8333, 0.224], ["H", 1.0, 0.3333, 0.224], ["Ba", 0.6083, 0.8202, 0.8253], ["O", 0.8569, 0.7318, 0.5551], ["O", 0.5112, 0.8531, 0.6724], ["Ba", 0.0099, 0.3316, 0.6473], ["O", 0.138, 0.9407, 0.8964], ["O", 0.6398, 0.9953, 0.6003], ["Ba", 0.8838, 0.1802, 0.8296], ["Ba", 0.1062, 0.0127, 0.6408], ["O", 0.6054, 0.077, 0.8288], ["Ba", 0.3421, 0.3119, 0.5899], ["O", 0.849, 0.414, 0.8336], ["O", 0.4727, 0.751, 0.7849], ["O", 0.4247, 0.477, 0.9677], ["O", 0.5853, 0.2515, 0.8726], ["O", 0.1977, 0.87, 0.5538], ["O", 0.0106, 0.6994, 0.8476], ["O", 0.1905, 0.6984, 0.7475], ["O", 0.5679, 0.5416, 0.6879], ["O", 0.8783, 0.7959, 0.6142], ["O", 0.4697, 0.7092, 0.6043], ["Ba", 0.7306, 0.5414, 0.8593], ["Nb", 0.5155, 0.1707, 0.8423], ["O", 0.5113, 0.4693, 0.5562], ["O", 0.6383, 0.7927, 0.9643], ["O", 0.4982, 0.0055, 0.5568], ["Ba", 0.6879, 0.0506, 0.7027], ["Ba", 0.1492, 0.4798, 0.5822], ["Ba", 0.2517, 0.8239, 0.8736], ["O", 0.7418, 0.6732, 0.8178], ["Ba", 0.4345, 0.6892, 0.7053], ["Nb", 0.4456, 0.4366, 0.6627], ["Ba", 0.2281, 0.5517, 0.7805], ["O", 0.0216, 0.5477, 0.6264], ["Nb", 0.518, 0.702, 0.8954], ["Ba", 0.8157, 0.74, 0.7075], ["O", 0.7624, 0.1513, 0.6583], ["Ba", 0.4314, 0.953, 0.7712], ["O", 0.0383, 0.0907, 0.8548], ["Ba", 0.2558, 0.4214, 0.8583], ["O", 0.9713, 0.0672, 0.9106], ["O", 0.3079, 0.4884, 0.6641], ["Ba", 0.7267, 0.8099, 0.7695], ["O", 0.965, 0.4896, 0.5572], ["Ba", 0.4794, 0.1393, 0.9375], ["O", 0.5374, 0.9984, 0.965], ["Ba", 0.7503, 0.4898, 0.7946], ["Ba", 0.3041, 0.0208, 0.6998], ["O", 0.4588, 0.6804, 0.8624], ["O", 0.3717, 0.2455, 0.6677], ["O", 0.8886, 0.856, 0.6681], ["O", 0.2668, 0.9225, 0.6568], ["Ba", 0.9528, 0.0451, 0.579], ["Ba", 0.0569, 0.8945, 0.9446], ["Nb", 0.097, 0.08, 0.8872], ["Ba", 0.6579, 0.6484, 0.5861], ["O", 0.3766, 0.559, 0.9128], ["O", 0.1712, 0.9205, 0.7759], ["Ba", 0.0216, 0.7154, 0.5854], ["Ba", 0.7632, 0.0138, 0.9418], ["O", 0.4724, 0.1657, 0.5978], ["O", 0.8804, 0.6726, 0.7585], ["Nb", 0.3303, 0.0162, 0.5773], ["O", 0.9846, 0.0626, 0.9666], ["O", 0.1471, 0.569, 0.8614], ["O", 0.6741, 0.8358, 0.7242], ["Ba", 0.7121, 0.9015, 0.6416], ["O", 0.8449, 0.9889, 0.8017], ["O", 0.6739, 0.68, 0.8967], ["O", 0.8434, 0.1585, 0.5555], ["O", 0.1276, 0.4534, 0.9753], ["O", 0.5406, 0.3212, 0.8229], ["O", 0.0761, 0.2255, 0.6141], ["Nb", 0.5, 0.8458, 0.5806], ["O", 0.3543, 0.1594, 0.5537], ["Ba", 0.8403, 0.6274, 0.6455], ["O", 0.6394, 0.8372, 0.5582], ["Ba", 0.2072, 0.303, 0.9429], ["O", 0.6505, 0.3348, 0.9629], ["O", 0.8606, 0.6868, 0.9647], ["Ba", 0.2882, 0.7222, 0.6399], ["O", 0.1629, 0.3, 0.5568], ["O", 0.5313, 0.8613, 0.9098], ["O", 0.2473, 0.2529, 0.8942], ["Ba", 0.0233, 0.8977, 0.8191], ["Ba", 0.7168, 0.2418, 0.5778], ["O", 0.4863, 0.0245, 0.7278], ["Nb", 0.0768, 0.7766, 0.7538], ["O", 0.0663, 0.6317, 0.8], ["Ba", 0.3753, 0.7211, 0.9526], ["O", 0.2976, 0.1447, 0.9633], ["O", 0.0791, 0.862, 0.7242], ["O", 0.3477, 0.6915, 0.5574], ["O", 0.181, 0.0116, 0.5945], ["O", 0.5526, 0.486, 0.6337], ["Ba", 0.515, 0.0953, 0.6405], ["O", 0.3424, 0.8665, 0.5967], ["Ba", 0.6438, 0.5563, 0.9431], ["Nb", 0.0359, 0.5522, 0.8327], ["O", 0.3272, 0.0332, 0.8446], ["O", 0.1068, 0.422, 0.82], ["O", 0.207, 0.8119, 0.9657]]}, "definitions": "The barrier for holes is the channel's valence edge less the insulator's, and that for electrons is the insulator's conduction edge less the channel's. By our own rule, the glass's valence edge passes over one filled level for every 20 anions, which in oxides usually puts it 0.2 to 0.7 eV under the highest, and with nitrogen can put it further. Its conduction edge passes over up to as many empty levels that are spread over fewer than ten atoms.", "run_times": ["r²SCAN and HSE06 on the channel's crystal (4 atoms): 11 s on 16 vCPUs (Intel Xeon).", "melt, quench and vibrations of the glass with PET-MAD, 6 runs (92 atoms): 1,132 to 1,307 s each on 4 vCPUs (Intel Xeon).", "r²SCAN relaxation of the glass in the DFT code, 6 runs (92 atoms): 484 to 1,802 s each on 16 vCPUs (Intel Xeon).", "levels of the glass in the DFT code, once with HSE06 and twice with dielectric-dependent PBE0, 6 runs (92 atoms): 371 to 509 s each on 16 vCPUs (Intel Xeon).", "melt and quench of the insulator on the channel with PET-MAD, 10 runs (269 atoms): 1,080 to 2,506 s each on 16 vCPUs (AMD EPYC).", "r²SCAN relaxation of the stack in the DFT code, 10 runs (359 atoms): 585 to 1,638 s each on 16 vCPUs (Intel Xeon)."]}